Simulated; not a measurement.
{"formula": "YTaRh2", "space_group": "P4/mmm", "property": "relaxed structure and formation energy", "method": {"name": "r²SCAN", "program": "dft", "known_error": "On alloys and other crystals with few anions or none in our tests, it missed measured formation enthalpies by 0.05 eV per atom and volumes by 1.5% on average. Its competing phases and elements may have used any of our builds. Put on one zero, their energies agreed within 0.13 meV per atom in nine of ten, but about one magnetic run in fifty ended in another state."}, "notes": ["A learned potential took the relaxation's first steps, and DFT finished it. No distortion of lower symmetry was looked for, except any that an order of spins or orbitals brings, so the crystal may be unstable against one.", "The values with spin–orbit coupling rest on a further run, with no atom moved. All the others leave it out.", "The hull is built from a list of measured and predicted phases of these elements, in the same method. Most of those were relaxed by a learned potential and then loosely by DFT, which in a few left the potential's cell as it was.", "In our tests the cohesive energies of 22 transition metals missed by 0.4 eV per atom on average, and a compound carries its elements' errors in proportion.", "The states at the Fermi level are averaged over about 0.1 eV.", "The formation energy is relative to hcp Y (ferromagnetic in r²SCAN, unlike the real metal; the moments lower that metal by about 40 meV per Y atom), bcc Ta and fcc Rh.", "Our list of phases has no other structure of this formula, so none was compared."], "structure": {"cell": {"a": 3.155, "c": 7.305}, "sites": [["Y", "1a", 0, 0, 0], ["Ta", "1b", 0, 0, 0.5], ["Rh", "2h", 0.5, 0.5, 0.2975]], "relaxed_in": "r²SCAN", "before_relaxation": {"source": "a calculated one from the Alexandria database", "space_group": "P4/mmm", "cell": {"a": 3.19, "c": 7.262}, "sites": [["Y", "1a", 0, 0, 0], ["Ta", "1b", 0, 0, 0.5], ["Rh", "2h", 0.5, 0.5, 0.2946]]}}, "values": {"formation_energy_eV_per_atom": -0.632, "energy_above_hull_meV_per_atom": 88, "cohesive_energy_eV_per_atom": 6.37, "band_gap_eV": 0.0, "states_at_fermi_level_per_eV_per_atom": 0.78, "unenhanced_sommerfeld_coefficient_mJ_per_K2_per_mol_of_atoms": 1.85, "density_g_per_cm3": 10.86, "volume_Å3_per_atom": 18.17, "magnetic_order": "none", "formation_energy_with_spin_orbit_eV_per_atom": -0.636, "band_gap_with_spin_orbit_eV": 0.0, "states_at_fermi_level_with_spin_orbit_per_eV_per_atom": 0.8, "dimensions_of_bonding": 3, "is_polar": false, "nearest_neighbours_Å": {"Ta–Rh": 2.68, "Y–Rh": 3.11}, "neighbours": {"Y": "8 Rh at 3.11 Å, 4 Y at 3.15 Å and 2 Ta at 3.65 Å", "Ta": "8 Rh at 2.68 Å, 4 Ta at 3.15 Å and 2 Y at 3.65 Å", "Rh": "4 Ta at 2.68 Å, 5 Rh (1 at 2.96 and 4 at 3.15 Å) and 4 Y at 3.11 Å"}, "lowest_mixture_of_other_formulas": [{"formula": "Y2TaRh3", "space_group": "R-3m", "share_of_atoms": 0.75, "formation_energy_eV_per_atom": -0.786, "structure_is_by_analogy": true}, {"formula": "TaRh2", "space_group": "I4_1/amd", "share_of_atoms": 0.15, "formation_energy_eV_per_atom": -0.633, "structure_is_from": "our own calculations"}, {"formula": "Ta3Rh", "space_group": "Pm-3n", "share_of_atoms": 0.1, "formation_energy_eV_per_atom": -0.364, "structure_is_by_analogy": true}], "energy_above_that_mixture_meV_per_atom": 88}, "notes_on_the_results": {"notes": ["No lower state came from starting with parallel or opposed spins."]}, "run_times": {"relaxation_and_ground_state": ["The learned potential PET-MAD, first guess at the structure, which DFT may not use (4 atoms): 13 s on 4 vCPUs (AMD EPYC).", "r²SCAN single point, 11 runs: from 5 s (4 atoms, 432 k-points, light settings) to 17 s (8 atoms, 256 k-points, spin-polarised, light settings) on 4 vCPUs (AMD EPYC), summing to 1.7 min.", "r²SCAN relaxation (4 atoms, 512 k-points, 5 steps): 9 s on 4 vCPUs (AMD EPYC).", "r²SCAN relaxation (4 atoms, 2,890 k-points, 5 steps): 8 s on 16 vCPUs (AMD EPYC).", "r²SCAN single point with band energies (4 atoms, 588 k-points, bands at 270 k-points): 9 s on 4 vCPUs (AMD EPYC).", "r²SCAN single point with density of states (4 atoms, 2,000 k-points): 12 s on 4 vCPUs (AMD EPYC).", "r²SCAN+SOC single point with density of states (4 atoms, 2,000 k-points): 13 s on 16 vCPUs (AMD EPYC).", "Together these used 15 vCPU-minutes."]}}